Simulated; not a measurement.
{"formula": "Rb3Sc3HfSe8", "space_group": "R-3m", "property": "relaxed structure and formation energy", "method": {"name": "r²SCAN+rVV10", "program": "dft"}, "notes": ["A learned potential took the relaxation's first steps, and DFT finished it. No distortion of lower symmetry was looked for, except any that an order of spins or orbitals brings, so the crystal may be unstable against one.", "The values with spin–orbit coupling rest on a further run, with no atom moved. All the others leave it out.", "The hull is built from a list of measured and predicted phases of these elements, in the same method. Most of those were relaxed by a learned potential and then loosely by DFT, which in a few left the potential's cell as it was.", "In our tests the cohesive energies of 22 transition metals missed by 0.4 eV per atom on average, and a compound carries its elements' errors in proportion.", "A label such as Se1 counts that element's sites, in the structure's order.", "The formation energy is relative to bcc Rb, hcp Sc (ferromagnetic in r²SCAN+rVV10, unlike the real metal; the moments lower that metal by about 40 meV per Sc atom), hcp Hf and trigonal Se.", "Our list of phases has no other structure of this formula, so none was compared.", "The gap in r²SCAN+rVV10 is typically 20 to 30% too narrow, by our tests.", "With spin–orbit coupling a gap in r²SCAN+rVV10 is usually too narrow, so it needn't be nearer the real one than the gap without."], "values": {"formation_energy_eV_per_atom": -1.821, "energy_above_hull_meV_per_atom": 2, "cohesive_energy_eV_per_atom": 4.72, "band_gap_eV": 1.44, "gap_is_direct": true, "least_direct_gap_eV": 1.44, "density_g_per_cm3": 4.69, "volume_Å3_per_atom": 28.34, "magnetic_order": "none", "formation_energy_with_spin_orbit_eV_per_atom": -1.82, "band_gap_with_spin_orbit_eV": 1.29, "least_direct_gap_with_spin_orbit_eV": 1.29, "dimensions_of_bonding": 3, "is_polar": false, "nearest_neighbours_Å": {"Hf–Se": 2.69, "Sc–Se": 2.71, "Rb–Se": 3.37}, "neighbours": {"Rb": "6 Se (4 at 3.37 and 2 at 3.38 Å)", "Sc": "6 Se (2 at 2.71 and 4 at 2.72 Å) [ScSe₆ octahedron, angles 87 to 93°]", "Hf": "6 Se at 2.69 Å [HfSe₆ octahedron]", "Se1": "3 Sc at 2.71 Å and 3 Rb at 3.38 Å", "Se2": "1 Hf at 2.69 Å, 2 Sc at 2.72 Å and 2 Rb at 3.37 Å"}, "shortest_distances_of_other_pairs_Å": {"Rb–Rb": 3.91, "Sc–Sc": 3.91, "Sc–Hf": 3.91}, "lowest_mixture_of_other_formulas": [{"formula": "Rb2Sc2HfSe6", "space_group": "C2/m", "share_of_atoms": 0.733, "formation_energy_eV_per_atom": -1.807, "structure_is_from": "Alexandria"}, {"formula": "RbScSe2", "space_group": "R-3m", "share_of_atoms": 0.267, "formation_energy_eV_per_atom": -1.867, "structure_is_by_analogy": true}], "energy_above_that_mixture_meV_per_atom": 2}, "structure": {"cell": {"a": 7.829, "c": 24.024}, "sites": [["Rb", "9d", 0.5, 0, 0.5], ["Sc", "9e", 0.5, 0, 0], ["Hf", "3a", 0, 0, 0], ["Se", "6c", 0, 0, 0.2711], ["Se", "18h", 0.1652, 0.8348, 0.0623]], "relaxed_in": "r²SCAN+rVV10", "before_relaxation": {"source": "a calculated one from the Alexandria database", "space_group": "R-3m", "cell": {"a": 7.908, "c": 24.328}, "sites": [["Rb", "9d", 0.5, 0, 0.5], ["Sc", "9e", 0.5, 0, 0], ["Hf", "3a", 0, 0, 0], ["Se", "6c", 0, 0, 0.2716], ["Se", "18h", 0.1648, 0.8352, 0.0617]]}}, "notes_on_the_results": {"notes": ["Through its 6 Se, Sc shares edges with 4 Sc and 2 Hf. Through its 6 Se, Hf shares edges with 6 Sc. That count leaves out Rb.", "The relaxed crystal is itself among the listed phases, one from Alexandria.", "No moments survive from a start with parallel spins.", "The band gap is direct, at Γ."], "on_the_method": {"known_error": "On compounds with a large volume per atom in our tests, it missed measured formation enthalpies by 0.06 eV per atom and volumes by 1.7% on average. Its competing phases and elements may have used any of our builds. Put on one zero, their energies agreed within 0.13 meV per atom in nine of ten, but about one magnetic run in fifty ended in another state."}}, "run_times": {"relaxation_and_ground_state": ["The learned potential PET-MAD, first guess at the structure, which DFT may not use (15 atoms): 7 s on 4 vCPUs (AMD EPYC).", "r²SCAN+rVV10 single point, 3 runs (15 atoms): from 11 s (16 k-points) to 31 s (25 k-points, spin-polarised) on 4 vCPUs (Intel Xeon), summing to 66 s.", "r²SCAN+rVV10 relaxation (15 atoms, 25 k-points, 5 steps): 7 s on 16 vCPUs (AMD EPYC).", "r²SCAN+rVV10 single point with band energies (15 atoms, 25 k-points, bands at 38 k-points): 12 s on 16 vCPUs (Intel Xeon).", "r²SCAN+rVV10 single point with band energies (15 atoms, 25 k-points, bands at 3 k-points): 13 s on 4 vCPUs (Intel Xeon).", "r²SCAN+rVV10+SOC single point with band energies, 2 runs (15 atoms, 16 k-points): 10 s (bands at 8 k-points) and 13 s (with a search for the band edges over many further k-points) on 16 vCPUs.", "Together these used 17 vCPU-minutes."]}}